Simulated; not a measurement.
{"formula": "OsGa3", "space_group": "P4_2/mnm", "property": "point defect", "of": {"defect": "Ga vacancy", "site": ["Ga", "4c", 0, 0.5, 0]}, "method": {"name": "r²SCAN supercell at one k-point, searched from several starting structures in PBEsol, corrected for its size, and set against HSE06's band edges", "program": "VASP 6.6.1, with our DFT code for the band edges and the permittivity, and pydefect 0.10.1 for the correction"}, "notes": ["The remaining notes are on the crystal's structure and ground state.", "In an intermetallic compound, boride, carbide or silicide of a transition metal, the gap in r²SCAN can be too wide as well as too narrow."], "caution": "Some of these results are doubtful; see the notes after them.", "values": {"host_band_gap_eV": 1.15, "stable_charges": null, "transition_levels": [{"charges": "-2/-3", "above_valence_band_eV": null, "below_conduction_band_eV": null}], "formation_energy_with_fermi_level_at_valence_band_top_eV": {"-2": null, "-3": 4.65}, "formation_energy_with_fermi_level_in_mid_gap_eV": null, "growth_for_these_energies": {"favours_the_defect": "most", "chemical_potentials_from_elements_at_0_K_eV": {"Ga": -0.39}, "in_equilibrium_with": ["elemental Os"]}, "opposite_growth": {"chemical_potentials_from_elements_at_0_K_eV": {"Ga": 0.0}, "in_equilibrium_with": ["elemental Ga"], "adds_to_formation_energy_eV": 0.39}}, "structure": {"cell": {"a": 6.483, "c": 6.788}, "sites": [["Os", "4f", 0.161, 0.161, 0], ["Ga", "4c", 0, 0.5, 0], ["Ga", "8j", 0.3456, 0.3456, 0.266]], "relaxed_in": "r²SCAN", "starting_structure": "a calculated one from the Materials Project"}, "ground_state": {"method": "r²SCAN", "program": "our DFT code", "energy_above_hull_meV_per_atom": 0, "magnetic_order": "none"}, "notes_on_the_results": {"notes": ["Charges from +3 to −3 were calculated, in a supercell of 64 atoms whose images lie 11.4 Å apart. There, at one mean-value k-point, away from Γ, VASP relaxed 16 defect structures with PBEsol, and then, with r²SCAN, the best at each charge that the defect held. A relaxation stops, often at its first step in the second functional, once it is predicted to gain under 4 meV more in the first or 8 meV in the second, and that gain is counted. One that runs out of steps may have up to 50 meV left. The size correction (after Kumagai and Oba) uses a static permittivity of 27 to 31 by axis. Of two sites it is on the one that is lowest at a charge of +1, by 0.18 eV in PBEsol. Its other charges were started only there, and on another site its levels may differ.", "Aligned by the mean electrostatic potential, HSE06's valence-band top lies 0.15 eV below r²SCAN's, and its conduction-band bottom 0.10 eV above r²SCAN's, whose gap is 0.89 eV with the supercell's settings. These values leave out spin–orbit coupling, which hardly changes the ground state's gap. Unless it is said below, a deep level stays put while those edges move, so its depth changes by that edge's shift.", "The level (−2/−3) isn't settled: at a charge of −2, its hole might trap itself in so polar a crystal, and no distortion that would trap it was calculated. At a charge of +1 and −1 the hole has a wide orbital made of the band's own states, so that hole's energy is counted from the valence-band top, and moves with it from r²SCAN to HSE06.", "At a charge of +1, its 2 nearest Os (at first 2.43 Å away) move about 0.05 Å outwards, and its 4 nearest Ga (at first 2.92 Å away) move by under 0.05 Å on average. At a charge of −1, its 2 nearest Os (at first 2.43 Å away) move about 0.15 Å outwards, and its 4 nearest Ga (at first 2.92 Å away) move about 0.15 Å inwards. At a charge of −3, its 2 nearest Os (at first 2.43 Å away) move about 0.15 Å outwards, and its 4 nearest Ga (at first 2.92 Å away) move about 0.25 Å inwards.", "This method has missed carriers that trap themselves on low-spin Co in its oxides, so it may miss one on Os here, and a level near a band edge may in truth be deeper. Not every starting structure settled in the search for a distortion that traps an electron at a charge of +1, so a lower state at a charge of 0 may have been missed.", "These further numbers aren't settled. States at a charge of 0 and −2 aren't counted, since a carrier might trap itself more deeply. If they are counted, then by r²SCAN's own states, at +2, +1, 0, −1, −2 and −3, (+1/0) lies 0.25 eV above the valence-band top, (0/−2) lies 0.53 eV below the conduction-band bottom, (−2/−3) lies 0.50 eV below the conduction-band bottom and the metastable (0/−1) lies 0.43 eV below the conduction-band bottom. A carrier in a wide orbital is counted from its band edge there, and moves with it from r²SCAN to HSE06. The energy of so spread a hole depends on the cell. At its one k-point, the perfect crystal's highest filled level lies 0.11 eV below the valence-band top. The formation energy in mid-gap is then 2.77 eV, under the conditions of growth that favour the defect most.", "Whether a charge more positive than −2 is stable isn't known, since that turns on an energy that this method can't give.", "These numbers aren't settled, and are only for information. The charges that came out stable are +1, −1 and −3. With the Fermi level at the valence-band top, the formation energy came out at 3.10 eV at a charge of +2, 2.52 eV at +1, 3.49 eV at −1 and 4.55 eV or less at −2. A bound isn't a run's energy, but that of the next charge with a weakly bound carrier added. Counted from the valence-band top, the runs put the level (+1/−1) at 0.48 eV and the level (−1/−3) at 0.58 eV. In mid-gap the formation energy came out at 2.91 eV."], "on_the_method": {"known_error": "This sort of defect wasn't checked systematically, but donors' levels deeper than 0.1 eV were 0.4 eV from measured ones on average, and anion vacancies' 0.6 eV; formation energies were 0.5 eV off for Schottky and Frenkel pairs, nearly all in halides, and a like calculation of neutral oxygen vacancies was 0.8 eV off."}}, "run_times": {"this_property": ["Our DFT code, r²SCAN single point (16 atoms, 36 k-points): 8 s on 4 vCPUs (AMD EPYC).", "Our DFT code, HSE06 single point with band energies (16 atoms, 54 k-points, bands at 4 k-points): 3.7 min on 16 vCPUs (Intel Xeon).", "Our DFT code, r²SCAN single point with band energies (16 atoms, 5×5×5 k-mesh, bands at 4 k-points): 21 s on 4 vCPUs (Intel Xeon).", "Our DFT code, r²SCAN DFPT Γ-point phonons, permittivity and Born charges with their ground state (16 atoms, 5×5×5 k-mesh, further k-points of its own for the field's response): 2.9 min on 16 vCPUs (Intel Xeon).", "pydefect, finite-size charge corrections, 19 runs: 1 to 2 s each on 4 vCPUs, summing to 36 s.", "Its runs, timed or not, include those on the perfect crystal, and any on an element, but not those behind its hull of competing phases."]}}